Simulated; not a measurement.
{"formula": "Y2Ti2O7", "space_group": "Fd-3m", "property": "the electronic and static permittivities, Born charges and optical vibrations at Γ", "method": {"name": "the dielectric response, starting from the crystal as relaxed in r²SCANh", "program": "our DFT code", "run_in": "r²SCANh", "by_quantity": ["birefringence: r²SCANh, of the electrons alone, at long wavelengths; in size", "refractive index: r²SCANh, of the electrons alone, at long wavelengths"], "in_general": "Perturbation theory gives the electronic permittivity and, except in most magnets, the Born charges. Where it can't take the ground state's functional, another stands in. Harmonic vibrations give the ions' part. Against measurements, r²SCAN's electronic permittivity was typically 5% off (HSE06's 2%), at worst 31% high or 66% low, and the top frequency 3%. Across 120 crystals, r²SCAN's static permittivity was typically 4% off below 20, and 21% above. Our DFT code gives the electrons' response and force constants. A repeat uses VASP. Our own scripts take slopes where runs give only forces or Berry phases, impose symmetry and sum rules, find the modes, and apply Gonze and Lee's formulas.", "caveats": ["Our DFT code calculated the response to a field and the vibrations at Γ by perturbation theory in r²SCANh, for the relaxed crystal. The force constants come from a coarser k-mesh than usual, and are corrected by the change that r²SCAN shows between the two. The field's k-mesh was a little too coarse. So the response is corrected by two thirds of the change that r²SCAN shows from that mesh to a converged one, since HSE06's electronic permittivity changed by about that share in our tests."]}, "structure": {"origin_choice": 2, "cell": {"a": 10.07}, "sites": [["Y", "16c", 0, 0, 0], ["Ti", "16d", 0.5, 0.5, 0.5], ["O", "8a", 0.125, 0.125, 0.125], ["O", "48f", 0.4206, 0.125, 0.125]], "relaxed_in": "r²SCANh", "starting_structure": "a measured one from the Crystallography Open Database"}, "values": {"electronic_permittivity": 5.01, "static_permittivity": 136.3, "refractive_index": 2.238, "birefringence": 0, "lowest_optical_vibration_at_Γ_in_cm⁻¹": 43, "highest_vibration_at_Γ_without_the_longitudinal_shift_in_cm⁻¹": 800, "highest_vibration_at_Γ_with_the_longitudinal_shift_in_cm⁻¹": 800}, "notes_on_the_results": {"notes": ["Our DFT code calculated the response to a field and the vibrations at Γ by perturbation theory in r²SCANh, for the relaxed crystal. The force constants come from a coarser k-mesh than usual, and are corrected by the change that r²SCAN shows between the two. The field's k-mesh was a little too coarse. So the response is corrected by two thirds of the change that r²SCAN shows from that mesh to a converged one, since HSE06's electronic permittivity changed by about that share in our tests. Uncorrected, its mean is 4.87.", "Electronic permittivity ε∞, with the ions held: 5.01. Well below the gap and above the vibrations, the mean gives a refractive index of 2.238.", "Born charges in e, as means over directions: Y +3.90, Ti +6.36, O1 −2.65, O2 −2.98 (principal values −4.71, −2.39 and −1.82).", "Static permittivity, with the ions free and the cell held: 136. Of the 131 that the ions add to the mean, 65.0 comes from the vibration at 79 cm⁻¹ (kinetic energy 77% Ti and 20% Y) and 51.8 from that at 135 cm⁻¹ (58% Y and 40% O). The polar vibrations' mean frequency, weighted by what each adds and taken over inverse squares, is 98 cm⁻¹.", "Optical vibrations at Γ, without the longitudinal shift, run from 43 to 800 cm⁻¹, and number 63. The lowest one's kinetic energy is 81% Y and 19% Ti, and the highest one's 100% O. With the field that a long polar wave brings, the polar vibrations reach 749 cm⁻¹ at most, so the highest frequency is still the 800 of one that isn't polar."]}, "run_times": {"this_calculation": ["Our DFT code, r²SCANh DFPT Γ-point phonons with their ground state (22 atoms, 16 k-points): 8.9 min on 16 vCPUs (Intel Xeon).", "Our DFT code, r²SCAN DFPT Γ-point phonons with their ground state, 2 runs (22 atoms): 42 s (16 k-points) and 2.5 min (4×4×4 k-mesh) on 16 vCPUs (AMD EPYC).", "Our DFT code, r²SCANh single point (22 atoms, 2×2×2 k-mesh): 15 s on 16 vCPUs (AMD EPYC).", "Our DFT code, r²SCANh DFPT permittivity and Born charges with their ground state (22 atoms, 2×2×2 k-mesh): 41 s on 16 vCPUs (AMD EPYC).", "Our DFT code, r²SCAN DFPT permittivity and Born charges with their ground state (22 atoms, 2×2×2 k-mesh): 22 s on 4 vCPUs (AMD EPYC).", "Our DFT code, r²SCAN DFPT permittivity and Born charges with their ground state (22 atoms, 4×4×4 k-mesh, 6×6×6 k-mesh for the field's response in a reduced basis): 2.4 min on 16 vCPUs (Intel Xeon).", "Together these used 4.2 vCPU-hours."]}}